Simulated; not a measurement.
{"formula": "Bi3TaO7", "space_group": "P-1", "property": "Seebeck coefficient against doping and temperature", "of": {"carriers": "holes"}, "method": {"name": "Boltzmann equation at a constant relaxation time, on HSE06's bands with spin–orbit coupling, as our own script fitted them to its levels and r²SCAN's", "program": "The DFT code and BoltzTraP2 26.3.1", "known_error": "In our only tests with gaps over 1 eV in r²SCAN, on three oxides and TiCoSb, whose gaps reach 2.2 eV, it fell short of all 14 measured coefficients, typically by a third."}, "notes": ["BoltzTraP2 interpolated the bands from 383 k-points that symmetry leaves distinct, and misses further points near the edges by about 1 meV.", "Each mass is that of one parabolic band with as many holes and the same conductivity or Seebeck coefficient.", "The values without an axis are for grains of all orientations side by side. In so low a symmetry the axes are the conductivity's principal ones, which are found anew at each doping and temperature.", "While one sign of carrier conducts, the coefficient depends on how the relaxation time changes with energy, and not on its length. The second set of values has scattering in proportion to the density of states, which in doped crystals missed measurements by more, nearly always falling short, and sometimes had the wrong sign.", "The highest power factor is sought among the dopings of 10¹⁷ to 10²¹ per cm³ that give the coefficient the carriers' own sign, and leave the Fermi level within 0.5 eV of the gap.", "Doping only moves the Fermi level in the static crystal's bands, which is crude at 10²¹ per cm³. Phonon drag and polarons are left out, and whether the crystal can be so doped or so heated isn't calculated.", "The remaining notes are on the crystal's structure and ground state.", "With spin–orbit coupling a gap in r²SCAN is usually too narrow, so it needn't be nearer the real one than the gap without."], "caution": "The crystal's structure or ground state is in some doubt; see the notes after the results.", "values": {"net_doping_per_cm3": [1e+18, 1e+19, 1e+20, 1e+21], "seebeck_coefficient_microvolt_per_K": {"300 K": [597, 402, 223, 72], "600 K": [695, 497, 301, 114], "900 K": [735, 537, 339, 145]}, "seebeck_coefficient_with_scattering_by_density_of_states_microvolt_per_K": {"300 K": [472, 278, 116, 31], "600 K": [607, 409, 220, 68], "900 K": [672, 474, 279, 102]}, "seebeck_coefficient_by_axis_microvolt_per_K": {"best conducting": {"300 K": [604, 408, 228, 68], "600 K": [694, 496, 299, 107], "900 K": [730, 532, 333, 137]}, "second": {"300 K": [587, 392, 217, 79], "600 K": [699, 501, 306, 125], "900 K": [743, 544, 347, 154]}, "third": {"300 K": [585, 389, 210, 78], "600 K": [694, 496, 302, 129], "900 K": [745, 547, 350, 162]}}, "conductivity_over_relaxation_time_1e18_per_ohm_m_s": {"300 K": [0.025, 0.25, 2.4, 18], "600 K": [0.019, 0.19, 1.8, 15], "900 K": [0.014, 0.14, 1.4, 12]}, "conductivity_over_relaxation_time_by_axis_1e18_per_ohm_m_s": {"best conducting": {"300 K": [0.046, 0.46, 4.5, 36], "600 K": [0.036, 0.36, 3.5, 28], "900 K": [0.027, 0.27, 2.6, 22]}, "second": {"300 K": [0.017, 0.17, 1.5, 12], "600 K": [0.012, 0.12, 1.2, 9.8], "900 K": [0.0096, 0.096, 0.95, 8.1]}, "third": {"300 K": [0.012, 0.11, 1.0, 7.1], "600 K": [0.0081, 0.081, 0.78, 6.2], "900 K": [0.0063, 0.063, 0.62, 5.3]}}, "fermi_level_below_the_valence_band_top_eV": {"300 K": [-0.1, -0.04, 0.03, 0.14], "600 K": [-0.28, -0.16, -0.04, 0.11], "900 K": [-0.49, -0.31, -0.13, 0.08]}, "conductivity_mass_in_electron_masses": {"300 K": [1.1, 1.1, 1.2, 1.5], "600 K": [1.5, 1.5, 1.6, 1.9], "900 K": [2.0, 2.0, 2.0, 2.4]}, "seebeck_mass_in_electron_masses": {"300 K": [2.2, 2.3, 2.5, 2.5], "600 K": [2.4, 2.4, 2.4, 2.1], "900 K": [2.2, 2.2, 2.1, 1.9]}, "highest_power_factor_over_relaxation_time_1e10_W_per_m_K2_s": {"300 K": 15, "600 K": 24, "900 K": 26}, "doping_at_that_power_factor_per_cm3": {"300 K": 3e+20, "600 K": 4e+20, "900 K": 6e+20}, "seebeck_coefficient_at_that_power_factor_microvolt_per_K": {"300 K": 145, "600 K": 178, "900 K": 189}, "gap_of_these_bands_eV": 3.36}, "structure": {"cell": {"a": 6.668, "b": 6.979, "c": 7.626, "alpha": 73.2, "beta": 88.99, "gamma": 75.71}, "sites": [["Bi", "2i", 0.2596, 0.4903, 0.3798], ["Bi", "2i", 0.267, 0.5361, 0.8718], ["Bi", "2i", 0.4866, 0.0135, 0.7562], ["Ta", "1a", 0, 0, 0], ["Ta", "1b", 0, 0, 0.5], ["O", "2i", 0.0894, 0.9333, 0.7672], ["O", "2i", 0.1055, 0.6987, 0.1249], ["O", "2i", 0.1008, 0.6979, 0.5294], ["O", "2i", 0.2748, 0.0418, 0.4347], ["O", "2i", 0.2743, 0.0522, 0.0319], ["O", "2i", 0.4734, 0.3346, 0.1298], ["O", "2i", 0.4743, 0.3807, 0.689]], "relaxed_in": "r²SCAN", "starting_structure": "a guess, made by putting other elements into another crystal's structure, and relaxing or resizing it with learned potentials"}, "ground_state": {"method": "r²SCAN", "program": "dft", "energy_above_hull_meV_per_atom": 0, "magnetic_order": "none"}, "notes_on_the_results": {"notes": ["The bands are r²SCAN's, corrected by a fit to HSE06's own levels at 37 k-points. Near the edges the fit misses a point that is left out of it by about 3 meV, on average.", "The bands have a gap of 3.36 eV, against a gap of 2.64 eV in r²SCAN with spin–orbit coupling.", "Within 0.3 eV of their top, the valence bands have maxima at the zone-boundary point k = (0.5, 0.5, 0) (one valley), at the zone-boundary point k = (0, 0.5, 0) (one valley, 0.04 eV lower) and at Γ (one valley, 0.05 eV lower). Here k is in the reciprocal axes of the conventional cell. Valleys with a barrier of under 15 meV between them count as one.", "The remaining notes are on the crystal's structure and ground state.", "Learned potentials relaxed some other structures of this formula and put them higher, and DFT didn't calculate them, so one may still be lower.", "Without spin–orbit coupling, a wide gap in r²SCAN of an oxide of Bi is typically within about 10% of the measured edge of absorption."]}, "run_times": {"this_property": ["r²SCAN+SOC single point with band energies, 9 runs (22 atoms, 36 k-points): from 23 s (bands at 7 k-points) to 82 s (bands at 76 k-points) on 16 vCPUs (AMD EPYC), summing to 7.6 min.", "Gaussian-process model of a hybrid's correction to the bands, 3 runs: 2 to 3 s each on 4 vCPUs (AMD EPYC), summing to 7 s.", "HSE06+SOC single point with band energies, 3 runs (22 atoms, 12 k-points, light settings): from 82 s (bands at 9 k-points) to 1.7 min (bands at 12 k-points) on 32 vCPUs (AMD EPYC), summing to 4.5 min.", "BoltzTraP2, band interpolation and Boltzmann transport (22 atoms, 11 bands, 383 irreducible k-points): 7 s on 4 vCPUs (AMD EPYC).", "BoltzTraP2, band interpolation and search for valleys (22 atoms, 11 bands, 383 irreducible k-points): 4 s on 4 vCPUs (AMD EPYC).", "Together these used 4.4 vCPU-hours."]}}